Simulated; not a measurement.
{"material": "amorphous Ge₃₇In₅Te₅₈", "family": "infrared chalcogenide glasses", "design": {"base": "Te", "second": "Ge", "second_percent": 37, "third": "In", "third_percent": 5, "fourth": null, "fourth_percent": 0}, "nominal_atomic_percent": {"Ge": 37.0, "In": 5.0, "Te": 58.0}, "method": "One cell of this glass, which learned potentials quenched from the melt and DFT then relaxed. One cell's values scatter about the glass's. The melts were cooled under a load, which was chosen to bring six trial glasses near their measured densities. So fast a quench leaves more disorder than a real glass has, and the composition may really crystallise or unmix. The cells were relaxed in r²SCAN+rVV10 at one k-point, without spin, first by VASP and then more tightly by our DFT code, which moved this cell's atoms by up to 0.05 Å. The density, the neighbours, the spectrum and HSE06's levels are our DFT code's, of the cells as it left them. The moduli, the formation energy and any dielectric constant are VASP's, of the cells as VASP had left them. A cell counts as relaxed if no force is over 0.15 eV/Å. A learned potential proposes how the ions follow a strain or a field, and directions in which it slides are pinned. That can leave one cell's modulus a fifth too high. The moduli are Voigt's averages, an upper bound. Neighbours are counted within 0.4 Å of the sum of their covalent radii but not across four-membered rings, and their means are over the atoms. The mean bond length averages each kind of bond's median. The formation energy is from the elements' crystals and molecules, whose runs had their own cutoff and k-meshes, with no correction. The electrons' responses are plain r²SCAN's. The spectrum is our DFT code's, of independent electrons on a 2×2×2 mesh, with the empty bands raised by HSE06's shift. Tauc's line is fitted where α is 100,000 to 400,000 per cm. The index is at 1550 nm, from that spectrum alone. The index leaves out the defects' absorption, below the Tauc gap or under 0.25 eV in r²SCAN. A nearly gapless cell's index can be a fifth from the others'. In plain r²SCAN this cell's gap is 0.29 eV at Γ, but 0.03 eV on the spectrum's mesh, so a gap at Γ overstates its band gap.", "check_against_measurements": {"summary": "Against measurements on chalcogenide films and glasses, this method's mean error, and its root-mean-square error in a change, were: density 3% low and 4% (32 cases, and 1 with no value); Young's modulus 14% low and 20% (32 cases); index 7% high and 11% (18 cases); dielectric constant κ 4% high and 24% (8 cases, and 2 with no value); Tauc gap 22% low and 29% (27 cases). Over amorphous materials of all sorts, they were 1% high and 2% for 50 bond lengths, and 1% high and 13% for 53 coordination numbers. Between like materials the Tauc gap did no better than predicting no change. There were too few cases to judge dielectric constant κ. No formation energy or thermal conductivity was compared. The check didn't have our DFT code's relaxation, spectra and levels, so the errors with those are untested.", "properties": {"density": {"bar": "met", "least_change_taken_as_resolved": "10%"}, "Young's modulus": {"bar": "missed, with an error in a change of 20%, against a bar of 13% and 44% for predicting no change", "least_change_taken_as_resolved": "22%"}, "refractive index": {"bar": "missed, with an error in a change of 11%, against a bar of 3.5% and 22% for predicting no change", "least_change_taken_as_resolved": "13%"}, "mean bond length": {"bar": "missed, with an error in a change of 2.7% among films, against a bar of 2% and 22% for predicting no change", "least_change_taken_as_resolved": "4%"}, "mean coordination number": {"bar": "missed, with an error in a change of 13% (15% among films), against a bar of 10% and 69% for predicting no change", "least_change_taken_as_resolved": "17%"}}, "failed": {"Tauc gap, between like materials": "an error in a change of 29%, against a bar of 9% and 24% for predicting no change"}}, "atoms_in_the_cell": {"Ge": 37, "In": 6, "Te": 58}, "density_g_per_cm3": 5.608, "youngs_modulus_gpa": null, "mean_coordination": 2.99, "mean_bond_length_angstrom": 2.725, "formation_energy_ev_per_atom": 0.007, "refractive_index": 4.461, "tauc_gap_ev": 0.308, "bulk_modulus_gpa": null, "shear_modulus_gpa": null, "hse06_gap_between_levels_at_gamma_ev": 0.43, "failures": ["It gave no response to a field. As VASP had left it, its gap in r²SCAN is under 0.25 eV, which is too narrow for a finite field."], "structure_from_the_learned_potential": {"cubic_cell_side_angstrom": 14.66, "positions_angstrom": {"Ge": [[11.323, 9.591, 9.479], [10.795, 6.175, 7.719], [2.59, 9.039, 10.192], [5.907, 2.951, 11.278], [10.427, 0.579, 7.158], [12.037, 1.533, 10.442], [4.772, 6.873, 7.477], [7.859, 13.693, 11.84], [2.003, 13.722, 0.895], [2.102, 3.25, 10.18], [2.136, 9.388, 14.479], [6.275, 0.959, 14.624], [8.087, 0.301, 4.668], [0.251, 13.54, 5.965], [13.827, 4.363, 1.774], [11.098, 12.528, 5.296], [9.918, 3.806, 8.462], [6.414, 7.216, 13.877], [1.798, 5.359, 6.979], [7.073, 0.783, 9.122], [9.089, 12.391, 0.554], [8.547, 7.222, 7.921], [11.266, 4.79, 12.568], [8.302, 10.296, 14.175], [7.952, 4.816, 4.172], [11.622, 11.03, 3.372], [6.486, 8.153, 10.465], [14.607, 13.537, 11.713], [5.158, 1.949, 3.134], [14.388, 8.24, 6.201], [11.352, 7.372, 4.393], [1.491, 1.642, 3.048], [4.356, 10.193, 13.422], [5.299, 12.573, 2.948], [11.431, 5.315, 1.492], [2.726, 5.422, 1.485], [14.317, 6.825, 9.72]], "In": [[10.356, 8.709, 13.473], [3.126, 13.545, 8.912], [14.22, 1.92, 13.638], [2.761, 2.911, 6.462], [14.482, 10.932, 12.136], [7.788, 10.044, 4.78]], "Te": [[1.84, 0.194, 13.045], [11.513, 7.023, 10.26], [5.931, 5.088, 0.776], [2.703, 5.877, 9.379], [6.318, 9.226, 0.915], [14.117, 10.31, 3.734], [13.708, 1.675, 1.784], [13.601, 3.629, 11.43], [5.506, 0.259, 12.003], [3.996, 1.853, 8.702], [1.178, 4.407, 3.525], [12.402, 14.472, 12.786], [11.625, 12.371, 1.119], [14.383, 13.188, 3.488], [9.885, 9.037, 2.857], [0.768, 4.907, 14.362], [2.292, 12.141, 6.573], [10.588, 4.913, 4.894], [13.692, 7.367, 3.342], [7.066, 11.182, 12.056], [2.605, 7.402, 5.618], [10.82, 0.366, 4.395], [4.34, 7.533, 12.322], [8.152, 2.278, 6.946], [0.142, 9.404, 8.878], [4.812, 9.354, 8.495], [9.359, 13.926, 9.702], [12.131, 2.537, 7.681], [7.967, 12.701, 2.9], [5.016, 10.391, 4.278], [0.42, 0.014, 9.451], [12.429, 7.083, 14.34], [7.752, 2.115, 2.651], [10.976, 3.159, 0.033], [13.868, 5.666, 7.203], [3.561, 3.6, 12.405], [4.562, 12.774, 0.458], [11.525, 8.82, 6.531], [2.914, 11.538, 11.243], [8.867, 11.987, 6.522], [0.388, 1.533, 5.701], [4.648, 3.961, 4.662], [8.558, 9.57, 9.07], [7.173, 7.368, 5.675], [6.81, 5.711, 9.246], [0.634, 8.297, 12.573], [5.928, 13.083, 8.46], [7.352, 3.391, 13.622], [11.478, 10.831, 11.933], [4.534, 14.495, 4.536], [8.542, 6.798, 12.414], [2.334, 8.084, 2.059], [12.748, 12.905, 7.338], [0.527, 11.431, 0.294], [3.827, 2.207, 0.901], [8.541, 5.996, 1.808], [9.69, 2.906, 11.009], [9.031, 0.004, 13.967]]}}, "structure_relaxed_by_dft": {"cubic_cell_side_angstrom": 14.723, "positions_angstrom": {"Ge": [[11.331, 9.523, 9.513], [10.756, 6.193, 7.699], [2.796, 9.161, 10.091], [5.968, 2.874, 11.373], [10.56, 0.658, 7.167], [11.9, 1.334, 10.485], [4.786, 7.065, 7.4], [7.935, 13.758, 11.825], [1.994, 13.717, 0.865], [2.091, 3.266, 10.155], [2.199, 9.496, 14.454], [6.432, 0.922, 14.692], [8.2, 0.321, 4.754], [0.296, 13.724, 5.992], [13.915, 4.358, 1.622], [11.28, 12.618, 5.304], [9.961, 3.805, 8.67], [6.186, 7.108, 14.103], [1.887, 5.456, 7.07], [7.176, 0.865, 9.198], [9.116, 12.473, 0.597], [8.517, 7.233, 8.02], [11.29, 4.626, 12.665], [8.277, 10.41, 14.227], [8.124, 4.615, 4.207], [11.702, 11.006, 3.415], [6.543, 8.119, 10.632], [14.581, 13.394, 11.721], [5.318, 2.012, 3.254], [14.454, 8.238, 6.165], [11.478, 7.49, 4.273], [1.668, 1.688, 2.964], [4.394, 10.281, 13.338], [5.336, 12.663, 2.979], [10.588, 5.44, 1.445], [2.571, 5.616, 1.284], [14.504, 6.833, 9.901]], "In": [[10.276, 8.762, 13.548], [3.156, 13.762, 8.921], [14.363, 1.722, 13.517], [2.811, 3.026, 6.424], [14.642, 10.72, 11.9], [7.86, 10.13, 4.913]], "Te": [[1.848, 14.684, 12.998], [11.515, 6.904, 10.17], [5.169, 4.829, 0.718], [2.701, 5.956, 9.522], [6.28, 9.345, 0.855], [14.265, 10.421, 3.667], [14.014, 1.63, 1.591], [13.565, 3.509, 11.478], [5.553, 0.212, 12.161], [4.037, 1.939, 8.674], [1.399, 4.427, 3.382], [12.413, 14.407, 12.844], [11.662, 12.342, 1.134], [14.336, 13.279, 3.563], [9.856, 9.104, 2.88], [0.844, 4.884, 14.208], [2.396, 12.367, 6.55], [11.009, 4.882, 4.086], [13.938, 7.378, 3.528], [7.072, 11.266, 12.059], [2.589, 7.507, 5.615], [10.919, 0.413, 4.416], [4.265, 7.611, 12.343], [8.253, 2.329, 7.026], [0.226, 9.46, 9.075], [4.855, 9.538, 8.456], [9.536, 14.141, 9.697], [12.22, 2.621, 7.822], [8.005, 12.808, 2.938], [5.075, 10.507, 4.379], [0.379, 14.718, 9.535], [12.138, 7.244, 0.277], [7.908, 2.179, 2.684], [11.006, 3.175, 0.259], [14.036, 5.75, 7.365], [3.539, 3.468, 12.391], [4.553, 12.799, 0.464], [11.505, 8.729, 6.522], [2.94, 11.582, 11.245], [9.019, 12.123, 6.568], [0.425, 1.677, 5.682], [4.885, 4.046, 4.772], [8.567, 9.576, 9.199], [7.165, 7.46, 5.759], [6.785, 5.737, 9.322], [0.432, 8.183, 13.002], [5.989, 13.208, 8.697], [7.257, 3.392, 13.744], [11.543, 10.723, 11.911], [4.67, 14.616, 4.617], [8.369, 6.863, 12.547], [2.774, 8.161, 1.927], [12.878, 13.065, 7.401], [0.546, 11.504, 0.211], [3.873, 2.143, 1.055], [8.166, 6.231, 1.968], [9.69, 2.801, 11.273], [9.1, 0.025, 14.02]]}}, "structure_as_vasp_had_left_it": {"cubic_cell_side_angstrom": 14.733, "positions_angstrom": {"Ge": [[11.343, 9.549, 9.513], [10.775, 6.203, 7.698], [2.799, 9.167, 10.087], [5.979, 2.885, 11.374], [10.565, 0.654, 7.175], [11.91, 1.333, 10.49], [4.8, 7.06, 7.389], [7.946, 13.773, 11.831], [1.98, 13.719, 0.878], [2.089, 3.26, 10.179], [2.202, 9.486, 14.458], [6.432, 0.925, 14.697], [8.201, 0.317, 4.769], [0.294, 13.728, 5.997], [13.91, 4.361, 1.635], [11.293, 12.626, 5.309], [9.96, 3.815, 8.678], [6.199, 7.096, 14.111], [1.892, 5.466, 7.082], [7.164, 0.857, 9.192], [9.115, 12.476, 0.602], [8.529, 7.238, 8.016], [11.295, 4.643, 12.67], [8.281, 10.415, 14.232], [8.123, 4.616, 4.207], [11.707, 11.005, 3.42], [6.555, 8.111, 10.628], [14.586, 13.43, 11.734], [5.321, 2.006, 3.263], [14.462, 8.25, 6.173], [11.492, 7.493, 4.275], [1.661, 1.712, 2.989], [4.405, 10.297, 13.355], [5.333, 12.667, 2.989], [10.612, 5.442, 1.458], [2.57, 5.608, 1.297], [14.504, 6.833, 9.9]], "In": [[10.294, 8.772, 13.549], [3.155, 13.751, 8.934], [14.393, 1.768, 13.538], [2.827, 3.029, 6.442], [14.662, 10.747, 11.917], [7.864, 10.142, 4.905]], "Te": [[1.853, 14.702, 13.016], [11.522, 6.922, 10.177], [5.17, 4.823, 0.722], [2.692, 5.96, 9.546], [6.274, 9.346, 0.846], [14.277, 10.424, 3.671], [14.016, 1.631, 1.611], [13.578, 3.527, 11.46], [5.556, 0.214, 12.154], [4.049, 1.927, 8.699], [1.384, 4.447, 3.413], [12.426, 14.45, 12.87], [11.668, 12.34, 1.131], [14.322, 13.291, 3.57], [9.863, 9.098, 2.874], [0.834, 4.882, 14.222], [2.393, 12.364, 6.546], [11.02, 4.88, 4.114], [13.955, 7.386, 3.523], [7.077, 11.276, 12.061], [2.592, 7.521, 5.622], [10.925, 0.412, 4.416], [4.283, 7.626, 12.341], [8.252, 2.338, 7.026], [0.22, 9.466, 9.072], [4.873, 9.536, 8.459], [9.548, 14.152, 9.702], [12.223, 2.627, 7.826], [8.008, 12.805, 2.951], [5.064, 10.506, 4.385], [0.371, 0.009, 9.537], [12.161, 7.248, 0.272], [7.91, 2.168, 2.682], [11.012, 3.179, 0.251], [14.044, 5.745, 7.358], [3.55, 3.477, 12.412], [4.554, 12.811, 0.47], [11.518, 8.747, 6.523], [2.941, 11.599, 11.239], [9.029, 12.129, 6.583], [0.429, 1.677, 5.701], [4.902, 4.052, 4.776], [8.568, 9.589, 9.198], [7.173, 7.452, 5.751], [6.805, 5.724, 9.319], [0.444, 8.178, 12.98], [5.999, 13.203, 8.672], [7.273, 3.395, 13.756], [11.555, 10.754, 11.917], [4.671, 14.622, 4.635], [8.386, 6.858, 12.548], [2.764, 8.164, 1.935], [12.886, 13.082, 7.416], [0.542, 11.497, 0.203], [3.867, 2.144, 1.067], [8.18, 6.231, 1.961], [9.696, 2.8, 11.282], [9.101, 0.025, 14.039]]}}, "notes_on_the_results": {"why_null": "Values of youngs_modulus_gpa, bulk_modulus_gpa and shear_modulus_gpa that aren't known to be sound are left out."}, "run_times": ["melt and quench on a learned NEP in LAMMPS, and an anneal on PET-MAD-S 1.6, 6 runs (99 to 101 atoms): 1,002 to 1,349 s each on 4 vCPUs (AMD EPYC, Intel Xeon).", "r²SCAN+rVV10 relaxation in our DFT code, 6 runs (99 to 101 atoms): 145 to 340 s each on 8 vCPUs (AMD EPYC, Intel Xeon).", "r²SCAN optical spectrum and HSE06 levels in our DFT code, 6 runs (99 to 101 atoms): 116 to 497 s each on 16 vCPUs (AMD EPYC, Intel Xeon)."]}